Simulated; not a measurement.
{"formula": "TlSmS2", "space_group": "R-3m", "property": "orbital make-up of the electronic states", "method": {"name": "r²SCAN+rVV10, with Löwdin's projections of the states", "program": "our DFT code", "known_error": "In our tests on 61 crystals, our DFT code and VASP agreed within 0.05 eV on a centre and 1 point on a share nine times in ten, but another choice of orbitals often changes a share by 10 to 60% of itself, and typically moves a centre by 0.1 eV, or by 0.3 for an early metal's d and 0.7 for a metal's p."}, "notes": ["Our DFT code projects the states on free atoms' orbitals, made orthogonal by Löwdin's method, and our own script averages over energy, so counts and shares are approximate.", "A shell's centre is the mean energy of the middle 80% of its filled states, over all its element's atoms, and its marks are the means around their 10% and 90% points. Its count includes its share of the bonds, so a formally empty shell has one too.", "Energies are from the valence-band top, and states are counted down to −17 eV. A shell may have gaps between its marks, so its centre is a mean and needn't be a level. Weight in a distant band can pull a mark far out, and the centre too.", "The shares of the highest filled and the lowest empty state are means over any states that are degenerate with them. Those within 0.3 eV can differ, since a flatter band nearby can outweigh that state.", "The rest of the states lies in shells that aren't named, such as most elements' outer s, or in no orbital, as between the atoms. Most metals' empty p shells aren't projected on, so their neighbours' counts and shares take in part of that weight.", "The d shell of Sm is wide enough to take in part of the neighbours' states, so its weight in the filled states can be too high.", "These states are calculated without spin–orbit coupling, which would split Tl 6p.", "The remaining notes are on the crystal's structure and ground state.", "Sm is calculated as trivalent, with its 4f electrons held in the core, so their moment and levels are left out. Its PAW file is pslibrary's, regenerated with an added f projector that was set by agreement with VASP.", "Sm's empty 4f level may really lie below the conduction band, and narrow the gap.", "The gap in r²SCAN+rVV10 is typically 20 to 30% too narrow, by our tests.", "The ground state's values with spin–orbit coupling are our DFT code's without it, plus the changes that VASP finds in r²SCAN, since our DFT code can't add it with our PAW files that hold 4f electrons in the core."], "values": {"filled_shells": {"Tl 6s": {"electrons_per_atom": 1.9, "centre_eV": -4.52, "lower_mark_eV": -6.0, "upper_mark_eV": -1.3}, "Tl 6p": {"electrons_per_atom": 0.9, "centre_eV": null, "lower_mark_eV": null, "upper_mark_eV": -2.1}, "Sm 5d": {"electrons_per_atom": 1.8, "centre_eV": null, "lower_mark_eV": null, "upper_mark_eV": -1.7}, "S 3p": {"electrons_per_atom": 4.7, "centre_eV": -2.49, "lower_mark_eV": -4.0, "upper_mark_eV": -1.4}}, "shares_within_0.3_eV_of_the_valence_band_top_percent": {"S 3p": 75, "Tl 6s": 20, "Sm 5d": 1, "Tl 6p": 1, "the rest": 2}, "shares_within_0.3_eV_of_the_conduction_band_bottom_percent": {"Sm 5d": 69, "S 3p": 13, "Tl 6p": 8, "the rest": 10}, "shares_of_the_highest_filled_state_percent": {"S 3p": 77, "Tl 6s": 21, "the rest": 2}, "shares_of_the_lowest_empty_state_percent": {"Sm 5d": 77, "S 3p": 12, "the rest": 11}}, "structure": {"cell": {"a": 4.081, "c": 22.326}, "sites": [["Tl", "3a", 0, 0, 0], ["Sm", "3b", 0, 0, 0.5], ["S", "6c", 0, 0, 0.2349]], "relaxed_in": "r²SCAN+rVV10", "starting_structure": "a calculated one from the Materials Project"}, "ground_state": {"method": "r²SCAN+rVV10", "program": "our DFT code", "energy_above_hull_meV_per_atom": 0, "magnetic_order_without_4f_moments": "none"}, "notes_on_the_results": {"notes": ["Part of Tl 6p lies far down, among the s bands, which pull its lower mark down to −12.3 eV, and can pull its centre too, which comes out at −4.80 eV, so neither is given as a value.", "Part of Sm 5d lies far down, among the s bands, which pull its lower mark down to −11.8 eV, and can pull its centre too, which comes out at −3.73 eV, so neither is given as a value."]}, "run_times": {"this_property": ["Our DFT code, r²SCAN+rVV10 single point with density of states (4 atoms, 7×7×7 k-mesh, 16×16×16 k-mesh for the density of states): 9 s on 16 vCPUs (AMD EPYC)."]}}